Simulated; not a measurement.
{"formula": "Na3Ni(CO3)(PO4)", "space_group": "P2_1/m", "property": "dielectric response", "method": {"name": "r²SCAN+U (U = 2.4 eV on Ni) finite displacements for the vibrations and the Born charges, by forces and Berry phases, and HSE06 perturbation theory for the electronic permittivity, at 0 K, in its magnetic order and averaged over that order's domains", "program": "dft", "known_error": "In our tests of this method on magnetic insulators in which HSE06 gave a value, most of them with a U, the electronic permittivity was typically 5% from the measured one (12 crystals, whose mean errors reached 10%), and the static one typically 7% (15, many measured at room temperature, whose mean errors reached 21%)."}, "notes": ["Perturbation theory here doesn't take r²SCAN with spin, so the electronic permittivity is HSE06's, on the same structure.", "The indices and the reflectance, at normal incidence, hold well below the gap and above the vibrations, and the polarisability is by Clausius and Mossotti's relation. A single permittivity is a mean over directions, and the single index and the reflectance follow from the mean electronic permittivity. The principal indices are listed lowest first, and the birefringence is their spread.", "Tensors have x along a and y in the plane of a and b, and a Born tensor is that of the atom at its site's listed position, with a row for each direction of the field. An element's sites are numbered in the structure's order.", "The listed frequencies are harmonic, at Γ and transverse, with each degenerate set given once. Stability away from Γ wasn't calculated.", "The remaining notes are on the crystal's structure and ground state.", "In our tests on oxides of divalent Mn or Ni, the gap in r²SCAN with a U was mostly too narrow, by up to 1.8 eV.", "r²SCAN+U can choose the wrong magnetic order, or give one to a crystal that really has none."], "caution": "The crystal's structure or ground state is in some doubt; see the notes after the results.", "values": {"static_permittivity": 6.33, "electronic_permittivity": 2.51, "ionic_permittivity": 3.82, "refractive_index": 1.58, "principal_refractive_indices": [1.554, 1.576, 1.62], "birefringence": 0.066, "reflectance_below_the_gap": 0.051, "electronic_polarisability_Å3_per_formula_unit": 11.8, "static_permittivity_tensor": [[6.76, 0, -0.69], [0, 6.42, 0], [-0.69, 0, 5.81]], "electronic_permittivity_tensor": [[2.48, 0, -0.01], [0, 2.41, 0], [-0.01, 0, 2.62]], "born_charges_e": [{"site": "Na1", "mean": 1.08, "tensor": [[1.08, 0, 0.01], [0, 1.0, 0], [-0.01, 0, 1.15]]}, {"site": "Na2", "mean": 1.11, "tensor": [[1.19, 0.02, -0.03], [0.01, 1.05, -0.01], [0.02, 0.04, 1.1]]}, {"site": "Ni", "mean": 2.11, "tensor": [[1.75, 0, 0.02], [0, 2.3, 0], [-0.15, 0, 2.28]]}, {"site": "C", "mean": 2.0, "tensor": [[2.44, 0, -0.06], [0, 0.27, 0], [-0.08, 0, 3.3]]}, {"site": "P", "mean": 3.4, "tensor": [[3.35, 0, -0.29], [0, 3.57, 0], [0.34, 0, 3.27]]}, {"site": "O1", "mean": -1.63, "tensor": [[-1.85, 0, 0.82], [0, -1.13, 0], [0.55, 0, -1.92]]}, {"site": "O2", "mean": -1.39, "tensor": [[-1.73, 0, -0.36], [0, -0.71, 0], [-0.36, 0, -1.73]]}, {"site": "O3", "mean": -1.63, "tensor": [[-2.28, 0, -0.38], [0, -1.16, 0], [-0.48, 0, -1.47]]}, {"site": "O4", "mean": -1.44, "tensor": [[-0.99, 0, 0.13], [0, -0.73, 0], [0.12, 0, -2.61]]}, {"site": "O5", "mean": -1.38, "tensor": [[-1.83, 0, 0.34], [0, -0.68, 0], [0.37, 0, -1.63]]}, {"site": "O6", "mean": -1.67, "tensor": [[-1.15, -0.16, -0.09], [-0.24, -2.42, -0.5], [-0.17, -0.45, -1.43]]}], "infrared_active_frequencies_cm-1": [104, 125, 137, 150, 163, 170, 175, 179, 199, 205, 210, 223, 228, 243, 249, 258, 283, 283, 302, 306, 318, 397, 484, 534, 568, 624, 686, 726, 852, 952, 1008, 1017, 1088, 1112, 1419, 1551], "permittivity_that_each_adds": [0.37, 0.0, 0.09, 0.06, 0.03, 0.08, 1.02, 0.03, 0.22, 0.11, 0.0, 0.07, 0.04, 0.01, 0.18, 0.1, 0.03, 0.27, 0.05, 0.2, 0.3, 0.0, 0.01, 0.04, 0.03, 0.04, 0.0, 0.01, 0.01, 0.0, 0.11, 0.09, 0.0, 0.09, 0.05, 0.06], "other_optical_frequencies_cm-1": [67, 100, 108, 111, 126, 137, 150, 151, 157, 166, 166, 182, 201, 202, 215, 232, 237, 239, 267, 281, 285, 298, 301, 322, 417, 484, 566, 575, 623, 689, 732, 858, 956, 1011, 1014, 1063, 1088, 1432, 1491], "highest_polar_longitudinal_frequency_cm-1": 1608}, "structure": {"cell": {"a": 5.097, "b": 6.578, "c": 8.819, "beta": 90.73}, "sites": [["Na", "2e", 0.232, 0.25, 0.0817], ["Na", "4f", 0.2509, 0.5049, 0.7315], ["Ni", "2e", 0.7803, 0.25, 0.6512], ["C", "2e", 0.7249, 0.25, 0.9368], ["P", "2e", 0.2918, 0.25, 0.4152], ["O", "2e", 0.1485, 0.25, 0.5667], ["O", "2e", 0.5176, 0.25, 0.8514], ["O", "2e", 0.5916, 0.25, 0.4474], ["O", "2e", 0.7088, 0.25, 0.0814], ["O", "2e", 0.9506, 0.25, 0.8719], ["O", "4f", 0.2199, 0.0631, 0.3168]], "relaxed_in": "r²SCAN+U (U = 2.4 eV on Ni)", "starting_structure": "a calculated one from the Materials Project"}, "ground_state": {"method": "r²SCAN+U", "program": "dft", "energy_above_hull_meV_per_atom": 0, "magnetic_order": "antiferromagnetic"}, "notes_on_the_results": {"notes": ["Of the 3.82 that the ions add to the mean permittivity, 1.02 comes from the vibration at 175 cm⁻¹ (kinetic energy 75% Na and 19% O) and 0.37 from that at 104 cm⁻¹ (85% Na). The polar vibrations' mean frequency, weighted by what each adds and taken over inverse squares, is 191 cm⁻¹.", "The lowest optical vibration's kinetic energy is 64% Na and 28% O, and the highest one's 71% C and 28% O.", "The structure's symmetry forbids piezoelectricity.", "For comparison, the crystal was relaxed again and calculated wholly in PBEsol, with a U of 6.2 eV on Ni. Its volume there is 1.0% larger. Its gap on the k-mesh is then 3.99 eV. That gives a mean electronic permittivity of 2.70 and a static one of 6.86, with the lowest vibration at 66 cm⁻¹. That relaxation, and any run in PBEsol with phonons or Berry phases, count in this record's times, but not in its values.", "The remaining notes are on the crystal's structure and ground state.", "Learned potentials relaxed some other structures of this formula and put them higher, and DFT didn't calculate them, so one may still be lower."]}, "run_times": {"this_property": ["r²SCAN+U finite-difference Γ-point phonons with their ground state (52 atoms, 16 k-points, spin-polarised): 33 min on 16 vCPUs (AMD EPYC).", "r²SCAN+U single point with Berry-phase polarisation, 79 runs (52 atoms, 3×3×3 k-mesh, spin-polarised): 22 to 79 s each on 16 vCPUs (AMD EPYC), summing to 85 min.", "HSE06 single point (52 atoms, 8 k-points, spin-polarised): 63 s on 16 vCPUs (AMD EPYC).", "HSE06 DFPT permittivity and Born charges with their ground state (52 atoms, 8 k-points, further k-points of its own for the field's response, spin-polarised): 16 min on 32 vCPUs (AMD EPYC).", "PBEsol+U single point, 2 runs (52 atoms, spin-polarised): 13 s (16 k-points) and 43 s (72 k-points) on 16 vCPUs (AMD EPYC).", "PBEsol+U relaxation (52 atoms, 16 k-points, spin-polarised, 6 steps): 24 s on 16 vCPUs (AMD EPYC).", "PBEsol+U single point with band energies, 2 runs (52 atoms, 72 k-points, spin-polarised): 51 s (bands at 26 k-points) and 84 s (bands at 80 k-points) on 16 vCPUs (AMD EPYC).", "PBEsol+U DFPT Γ-point phonons, permittivity and Born charges with their ground state (52 atoms, 16 k-points, further k-points of its own for the field's response, spin-polarised): 6.1 min on 16 vCPUs (AMD EPYC).", "Together these used 43 vCPU-hours."]}}